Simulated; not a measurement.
{"formula": "La2ScSbO7", "space_group": "Imma", "property": "Mössbauer parameters", "of": {"nucleus": "121Sb"}, "method": {"name": "r²SCAN", "program": "dft", "known_error": "In our tests its isomer shifts missed 16 measured ones by 0.5 mm/s on average, and its quadrupole couplings missed 83 measured ones of various elements, three of them Sb's, by 10% in the median."}, "notes": ["The parameters are for atoms at rest. Velocities are for the γ ray of 37.13 keV. The coupling is eQVzz, for the ground level's tabulated quadrupole moment Q of −543 mb (Stone, IAEA, INDC(NDS)-0833, 2021).", "The isomer shift is against InSb, from the density at the nucleus by a straight line that is fitted to the measured shifts of 16 sites. In our tests that line put InSb itself at +0.47 mm/s, and not at zero. How well it ranks similar crystals hasn't been tested.", "Spin–orbit coupling is left out, which can move the gradients at and beside Sb. In our tests it moved some heavy elements' by next to nothing, and Bi's in Bi₂Se₃ by over half.", "The remaining notes are on the crystal's structure and ground state.", "The gap in r²SCAN is typically 20 to 30% too narrow, by our tests."], "structure": {"cell": {"a": 7.535, "b": 7.59, "c": 10.664}, "sites": [["La", "4a", 0, 0, 0], ["La", "4c", 0.25, 0.25, 0.25], ["Sc", "4d", 0.25, 0.25, 0.75], ["Sb", "4b", 0, 0, 0.5], ["O", "4e", 0, 0.25, 0.1277], ["O", "4e", 0, 0.25, 0.4323], ["O", "4e", 0, 0.25, 0.8407], ["O", "16j", 0.1926, 0.0371, 0.6239]], "relaxed_in": "r²SCAN", "starting_structure": "a guess, made by putting other elements into another crystal's structure, and relaxing or resizing it with learned potentials"}, "values": {"sites": {"Sb": {"isomer_shift_mm_per_s": 7.91, "quadrupole_coupling_mm_per_s": -5.33, "Vzz_1e21_V_per_m2": 12.1, "asymmetry": 0.26, "Vzz_axis": "at 85° to its shortest bond (to O)"}}}, "ground_state": {"method": "r²SCAN", "program": "dft", "energy_above_hull_meV_per_atom": 0, "magnetic_order": "none"}, "notes_on_the_results": {"notes": ["By Löwdin's projections, Sb's valence shell holds 1.00 s and 1.77 p electrons, of which the p orbital along the axis of Vzz holds 0.58 electrons, and the two across it 0.59 each on average. These counts move charge from anions to cations, so they compare only between sites with like neighbours, and to about 0.03 electron. In our tests an imbalance of under 0.2 electron followed the gradient poorly. In a few test crystals an s electron was worth about −19 mm/s of shift, and a p electron +1."]}, "run_times": {"this_property": ["r²SCAN single point with electric field gradients (22 atoms, 5×5×5 k-mesh): 22 s on 4 vCPUs (AMD EPYC).", "r²SCAN single point (22 atoms, 5×5×5 k-mesh): 31 s on 4 vCPUs (AMD EPYC).", "Together these used 3.5 vCPU-minutes."]}}